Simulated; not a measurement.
{"formula": "MgB4", "space_group": "Pnma", "property": "relaxed structure and ground state", "method": {"name": "BEEF-vdW", "program": "VASP 6.6.1", "in_general": "The crystal is relaxed with density functional theory in VASP, a plane-wave PAW code, using BEEF-vdW, a nonlocal van der Waals functional that was trained on molecules, solids and surfaces, with spin. DFT starts from a learned potential's guess (PET-MAD or PET-OMat) where that lies near the starting structure, and from the starting structure too where the guess goes far. A few collinear magnetic orders are tried wherever a moment survives, and the relaxation keeps the starting symmetry unless such an order lowers it. All this is at 0 K, for perfectly ordered crystals, without zero-point energy, spin–orbit coupling or a Hubbard U. VASP gives the energies, forces and stresses, and our own optimiser moves the atoms and the cell, with the stress corrected for the finite cutoff."}, "values": {"volume_Å3_per_atom": 8.97, "density_g_per_cm3": 2.5, "formation_energy_eV_per_atom": -0.126, "band_gap_eV": 0.37, "least_direct_gap_eV": 0.74, "magnetic_order": "none"}, "structure": {"cell": {"a": 5.496, "b": 4.399, "c": 7.417}, "sites": [["Mg", "4c", 0.044, 0.25, 0.138], ["B", "4c", 0.0529, 0.25, 0.6478], ["B", "4c", 0.2215, 0.25, 0.8471], ["B", "8d", 0.1327, 0.0581, 0.437]], "relaxed_in": "BEEF-vdW", "starting_structure": "a measured one from the Crystallography Open Database", "before_relaxation": {"space_group": "Pnma", "cell": {"a": 5.464, "b": 4.428, "c": 7.472}, "sites": [["Mg", "4c", 0.051, 0.25, 0.136], ["B", "4c", 0.059, 0.25, 0.646], ["B", "4c", 0.225, 0.25, 0.843], ["B", "8d", 0.13, 0.058, 0.434]]}}, "measured": ["Measured at an unlisted temperature: a = 5.464 Å, b = 4.428 Å and c = 7.472 Å (Comptes Rendus Hebdomadaires des Seances de l'Academie des Sciences, Serie C, Sciences Chimiques 275, 41, 1972; COD 1511477). The relaxed volume is 0.8% smaller. In the measured cell, the relaxed fractional coordinates put every atom within 0.05 Å of its measured place."], "notes_on_the_results": {"notes": ["Relaxed MgB₄: space group Pnma, 20 atoms in the primitive cell, 8.97 Å³ per atom, 2.50 g/cm³", "Neighbours: Mg has 13 B at 2.37 to 2.98 Å and 2 Mg at 3.04 Å [2 more B at 3.12 Å]. B1 has 6 B at 1.74 to 1.83 Å and 2 Mg at 2.77 Å. B2 has 4 B (2 at 1.71, 1 at 1.74 and 1 at 1.82 Å) and 3 Mg (1 at 2.37 and 2 at 2.64 Å). B3 has 5 B at 1.69 to 1.83 Å and 3 Mg (1 at 2.42, 1 at 2.48 and 1 at 2.69 Å).", "Formation energy: −0.126 eV per atom, from hcp Mg (space group P6_3/mmc) and α-rhombohedral B (space group R-3m).", "Magnetism: no moments survive from a start with parallel spins.", "Band gap (BEEF-vdW): 0.37 eV, indirect, from Γ to a point near k = (0.29, 0, 0.47). The least direct gap is 0.74 eV, at a point near k = (0, 0, 0.13). Here k is in the reciprocal axes of the conventional cell."]}, "run_times": {"this_calculation": ["VASP, BEEF-vdW single point, 2 runs (20 atoms): 38 s (24 k-points, spin-polarised, light settings) and 50 s (120 k-points) on 32 vCPUs (AMD EPYC).", "The learned potential PET-OMat, finite-difference Hessian to precondition DFT's relaxation (20 atoms): 9 s on 4 vCPUs (AMD EPYC).", "VASP, BEEF-vdW relaxation (20 atoms, 48 k-points, 6 steps): 3.3 min on 32 vCPUs (AMD EPYC).", "VASP, BEEF-vdW single point with band energies (20 atoms, 120 k-points, bands at 172 k-points): 2.4 min on 32 vCPUs (AMD EPYC).", "Together these used 3.8 vCPU-hours."]}}